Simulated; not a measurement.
{"formula": "K3AgMnCl6", "space_group": "R-3c", "property": "a calculation that gave no result", "of": {"calculation": "magnetocrystalline anisotropy", "settings": {"functional": "r2SCAN", "self-consistent": false}}, "method": {"name": "magnetocrystalline anisotropy, for the crystal as relaxed in r²SCAN+U+rVV10 (U = 1.7 eV on Mn)", "program": "dft"}, "notes": ["The remaining notes are on the crystal's structure and ground state.", "In our tests on five chlorides and bromides, the gap in r²SCAN with a U was up to 1.5 eV too narrow.", "r²SCAN+U+rVV10 can choose the wrong magnetic order, or give one to a crystal that really has none."], "caution": "The crystal's structure or ground state is in some doubt; see the notes after the results.", "structure": {"cell": {"a": 11.92, "c": 13.656}, "sites": [["K", "18e", 0.3802, 0, 0.25], ["Ag", "6a", 0, 0, 0.25], ["Mn", "6b", 0, 0, 0], ["Cl", "36f", 0.0282, 0.1835, 0.3888]], "relaxed_in": "r²SCAN+U+rVV10 (U = 1.7 eV on Mn)", "starting_structure": "a guess, made by putting other elements into another crystal's structure, and relaxing or resizing it with learned potentials"}, "ground_state": {"method": "r²SCAN+U+rVV10", "program": "dft", "energy_above_hull_meV_per_atom": 0, "magnetic_order": "antiferromagnetic", "kind_of_order_is_decided_in_this_method": false}, "notes_on_the_results": {"notes": ["The anisotropy is not settled, since the spins' response to spin–orbit coupling comes out unstable in second variation. Self-consistent runs, which don't need that response, weren't made. An unstable response may be the method's fault, or the calculated collinear order may be no minimum.", "The remaining notes are on the crystal's structure and ground state.", "The magnetic order is undecided, since the lowest states are too close to rank with confidence.", "The gap depends on the order: in r²SCAN+U+rVV10 and on the same k-points, another state, with a net moment of 5.0 μB per formula unit, has a gap that is 0.14 eV narrower."]}, "run_times": {"this_calculation": ["r²SCAN single point with force-theorem magnetic anisotropy, stopped by an error, 3 runs (22 atoms, 3×3×3 k-mesh, spin-polarised): 37 s to 1.7 min each on 16 vCPUs (Intel Xeon), summing to 3.9 min.", "r²SCAN single point (22 atoms, 3×3×3 k-mesh, spin-polarised): 17 s on 16 vCPUs (Intel Xeon).", "pymatgen, Ewald sums of magnetic dipoles: 1 s on 4 vCPUs (AMD EPYC).", "Together these used 68 vCPU-minutes."]}}